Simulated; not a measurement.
{"formula": "LaYC", "space_group": "Pmmn", "property": "plasma frequency and Fermi velocity", "method": {"name": "r²SCAN+rVV10", "program": "The DFT code and BoltzTraP2 26.3.1", "known_error": "In our tests on 28 metals, its plasma frequencies missed the measured ones by 13% in the median and were mostly too high, most of all in the magnets Fe and FeSn, at 1.7 and 2.6 times the measured."}, "notes": ["BoltzTraP2 interpolated the bands from 567 irreducible k-points. The sums over the Fermi surface are at 300 K, without spin–orbit coupling. The plasma frequency is Drude's, unscreened. All electrons are taken to have one mean free path λ, which isn't calculated. Correlations that make electrons heavier are left out.", "These are the figures of the magnetic order that is given, and can change much with that order."], "caution": "The crystal's structure or ground state is in some doubt; see the notes after the results.", "values": {"plasma_frequency_eV": 2.67, "rms_fermi_velocity_1e5_m_per_s": 3.08, "resistivity_times_mean_free_path_1e-16_ohm_m2": 22.2, "lowest_plasma_frequency_eV": 1.84, "highest_plasma_frequency_eV": 3.28, "resistivity_times_mean_free_path_along_best_axis_1e-16_ohm_m2": 14.8, "resistivity_times_mean_free_path_along_worst_axis_1e-16_ohm_m2": 44.7, "spin_polarisation_of_current_percent": -44}, "structure": {"origin_choice": 2, "cell": {"a": 3.66, "b": 5.087, "c": 8.201}, "sites": [["La", "2a", 0.25, 0.25, 0.1687], ["Y", "2a", 0.25, 0.25, 0.5903], ["C", "2b", 0.25, 0.75, 0.6185]], "relaxed_in": "r²SCAN+rVV10", "starting_structure": "a calculated one from the Alexandria database"}, "ground_state": {"method": "r²SCAN+rVV10", "program": "dft", "energy_above_hull_meV_per_atom": 31, "magnetic_order": "ferromagnetic", "kind_of_order_is_decided_in_this_method": false}, "notes_on_the_results": {"notes": ["The plasma frequency is 3.28 eV along b, 2.70 along a and 1.84 along c, with a root mean square of 2.67.", "The resistivity times λ is 14.8 × 10⁻¹⁶ Ω m² along b, 22.0 along a and 44.7 along c, with a harmonic mean of 22.2.", "The mean plasma frequency is 1.42 eV for the majority spin and 2.27 eV for the minority spin, which add in squares. In these sums the two spins have 0.26 and 0.47 states per eV and atom, with root-mean-square velocities of 2.74 and 3.25 × 10⁵ m/s. With one relaxation time, the current's spin polarisation is 44%, in favour of the minority spin.", "The remaining notes are on the crystal's structure and ground state.", "The magnetic order is undecided, since no order with opposed spins was tried. DFT often gives a metal weak moments that the real one lacks, so this one's may not be real."]}, "run_times": {"this_property": ["r²SCAN+rVV10 single point with band energies, 5 runs (6 atoms, 560 k-points, spin-polarised): from 17 s (bands at 100 k-points) to 34 s (bands at 567 k-points) on 16 vCPUs, summing to 2.1 min.", "BoltzTraP2, band interpolation and Boltzmann transport, 3 runs (6 atoms, 8 bands): from 4 s (100 irreducible k-points) to 6 s (567 irreducible k-points) on 4 vCPUs (Intel Xeon), summing to 14 s.", "Together these used 35 vCPU-minutes."]}}